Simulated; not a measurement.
{"formula": "Ba8PtSi2O14", "space_group": "C2/m", "property": "Seebeck coefficient against doping and temperature", "of": {"carriers": "electrons"}, "method": {"name": "Boltzmann equation at a constant relaxation time, on r²SCAN's bands with spin–orbit coupling", "program": "The DFT code and BoltzTraP2 26.3.1", "known_error": "In our only tests with gaps over 1 eV in r²SCAN, on three oxides and TiCoSb, whose gaps reach 2.2 eV, it fell short of all 14 measured coefficients, typically by a third. Our checks add no k-points between the lines that a note describes, so a value can occasionally be off by several times what they show, above all where many bands cross near an edge, as in a supercell."}, "notes": ["Each mass is that of one parabolic band with as many electrons and the same conductivity or Seebeck coefficient.", "While one sign of carrier conducts, the coefficient depends on how the relaxation time changes with energy, and not on its length. The second set of values has scattering in proportion to the density of states, which in doped crystals missed measurements by more, nearly always falling short, and sometimes had the wrong sign.", "The highest power factor is sought among the dopings of 10¹⁷ to 10²¹ per cm³ that give the coefficient the carriers' own sign, and leave the Fermi level within 0.5 eV of the gap.", "Doping only moves the Fermi level in the static crystal's bands, which is crude at 10²¹ per cm³. Phonon drag and polarons are left out, and whether the crystal can be so doped or so heated isn't calculated.", "The remaining notes are on the crystal's structure and ground state.", "In our tests on compounds of Rh, Ir, Pd, Pt or Au with oxygen or a halogen, the gap in r²SCAN was typically 30 to 50% narrower than HSE06's, which may itself be too wide."], "caution": "Some of these results are doubtful; see the notes after them.", "values": {"net_doping_per_cm3": [1e+18, 1e+19, 1e+20, 1e+21], "seebeck_coefficient_microvolt_per_K": {"300 K": [-705, -507, -308, -101], "600 K": [-728, -529, -329, -116], "900 K": [-732, -534, -334, -119]}, "seebeck_coefficient_with_scattering_by_density_of_states_microvolt_per_K": {"300 K": [-721, -522, -324, -121], "600 K": [-739, -541, -341, -126], "900 K": [-741, -542, -342, -127]}, "seebeck_coefficient_by_axis_microvolt_per_K": {"best conducting": {"300 K": [-711, -512, -313, -105], "600 K": [-731, -532, -332, -118], "900 K": [-734, -535, -335, -120]}, "second": {"300 K": [-672, -473, -273, -60], "600 K": [-699, -501, -301, -88], "900 K": [-713, -515, -315, -103]}, "third": {"300 K": [-651, -452, -252, -43], "600 K": [-696, -498, -299, -99], "900 K": [-732, -533, -335, -140]}}, "conductivity_over_relaxation_time_1e18_per_ohm_m_s": {"300 K": [0.006, 0.06, 0.59, 5.4], "600 K": [0.0048, 0.048, 0.47, 4.1], "900 K": [0.0038, 0.038, 0.37, 3.2]}, "conductivity_over_relaxation_time_by_axis_1e18_per_ohm_m_s": {"best conducting": {"300 K": [0.016, 0.16, 1.6, 15], "600 K": [0.013, 0.13, 1.3, 11], "900 K": [0.01, 0.1, 1.0, 8.8]}, "second": {"300 K": [0.0018, 0.018, 0.18, 1.2], "600 K": [0.0011, 0.011, 0.11, 0.81], "900 K": [0.00079, 0.0079, 0.077, 0.59]}, "third": {"300 K": [0.00045, 0.0045, 0.043, 0.24], "600 K": [0.00025, 0.0025, 0.024, 0.17], "900 K": [0.00018, 0.0018, 0.018, 0.14]}}, "fermi_level_above_the_conduction_band_bottom_eV": {"300 K": [-0.16, -0.1, -0.04, 0.04], "600 K": [-0.36, -0.24, -0.12, 0.02], "900 K": [-0.57, -0.39, -0.21, -0.01]}, "conductivity_mass_in_electron_masses": {"300 K": [4.7, 4.7, 4.7, 5.3], "600 K": [5.9, 5.9, 6.0, 6.8], "900 K": [7.5, 7.5, 7.6, 8.9]}, "seebeck_mass_in_electron_masses": {"300 K": [5.2, 5.1, 5.0, 3.6], "600 K": [3.1, 3.1, 3.0, 2.2], "900 K": [2.1, 2.1, 2.1, 1.5]}, "highest_power_factor_over_relaxation_time_1e10_W_per_m_K2_s": {"300 K": 7.9, "600 K": 7.7, "900 K": 6.2}, "doping_at_that_power_factor_per_cm3": {"300 K": 4e+20, "600 K": 4e+20, "900 K": 4e+20}, "seebeck_coefficient_at_that_power_factor_microvolt_per_K": {"300 K": -186, "600 K": -199, "900 K": -202}, "gap_of_these_bands_eV": 2.58}, "structure": {"cell": {"a": 20.067, "b": 5.995, "c": 7.517, "beta": 111.21}, "sites": [["Ba", "4i", 0.0942, 0, 0.4643], ["Ba", "4i", 0.1685, 0, 0.991], ["Ba", "4i", 0.3166, 0, 0.7008], ["Ba", "4i", 0.4775, 0, 0.1988], ["Pt", "2a", 0, 0, 0], ["Si", "4i", 0.3301, 0, 0.2913], ["O", "4i", 0.036, 0, 0.7694], ["O", "4i", 0.3296, 0, 0.0738], ["O", "4i", 0.4108, 0, 0.4535], ["O", "8j", 0.0782, 0.2284, 0.1362], ["O", "8j", 0.2114, 0.2764, 0.6779]], "relaxed_in": "r²SCAN", "starting_structure": "a guess, made by putting other elements into another crystal's structure, and relaxing or resizing it with learned potentials"}, "ground_state": {"method": "r²SCAN", "program": "dft", "energy_above_hull_meV_per_atom": 0, "magnetic_order": "none"}, "notes_on_the_results": {"notes": ["The bands have a gap of 2.58 eV, against a gap of 2.67 eV without spin–orbit coupling.", "Within 0.3 eV of their bottom, the conduction bands have minima at the zone-boundary point k = (0.5, 0.5, 0) (one valley). Here k is in the reciprocal axes of the conventional cell. Valleys with a barrier of under 15 meV between them count as one. Where two bands cross, the interpolation can make the crossing look like a valley.", "The sums count the calculated bands' states within 1.2 eV of the band edges, with BoltzTraP2's limit on the Fermi function's argument (fd._FD_XMAX) set to 60. For the second set, our script finds the mean squared velocity at each energy in bins of 0.005 meV, on up to eight randomly shifted k-meshes.", "BoltzTraP2 interpolated the bands from 439 k-points that symmetry leaves distinct, and misses further points near the edges by about 1 meV. The crystal's lattice planes lie up to 9.4 Å apart, so each k-point near a band edge was put on a line of 16 across the zone, at right angles to those planes. As a check, the sums were repeated with lines of half as many, and with a Fourier series that is smoother from one line to the next, each time with other random shifts. That changes the given tables of Seebeck coefficients and conductivities by 1% or less, with a coefficient's size taken as at least 86 μV/K and at most 500.", "The values without an axis are for grains of all orientations side by side. In so low a symmetry the axes are the conductivity's principal ones, which are found anew at each doping and temperature. It can conduct under 5% as well along the third as it does at best, so the coefficient there is of little use.", "The remaining notes are on the crystal's structure and ground state.", "The crystal's relaxation began in space group C2 with 25 atoms in the primitive cell, and ended within 0.03 Å of the higher symmetry of space group C2/m."]}, "run_times": {"this_property": ["r²SCAN+SOC single point with band energies, 2 runs (25 atoms, 24 k-points): 32 s (bands at 31 k-points) and 76 s (bands at 98 k-points) on 16 vCPUs (AMD EPYC).", "r²SCAN+SOC single point with band energies, 2 runs (25 atoms, 24 k-points, bands at 178 k-points): 4.0 to 9.3 min each on 16 vCPUs (Intel Xeon).", "BoltzTraP2, band interpolation and Boltzmann transport, 3 runs (25 atoms, 9 bands): from 8 s (225 irreducible k-points) to 11 s (439 irreducible k-points) on 4 vCPUs (AMD EPYC), summing to 29 s.", "BoltzTraP2, band interpolation and search for valleys (25 atoms, 9 bands, 89 irreducible k-points): 3 s on 4 vCPUs (Intel Xeon).", "Together these used 4.1 vCPU-hours."]}}